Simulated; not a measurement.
{"material": "amorphous Sc₀.₈Ta₀.₂O₁.₇ on InAs", "family": "amorphous insulators on silicon, germanium and other cubic channels", "design": {"channel": "InAs", "host": "Sc", "guest": "Ta", "share": 0.2, "nitrogen": 0}, "what": "one cell of amorphous Sc₀.₈Ta₀.₂O₁.₇", "formula": "Sc32Ta8O68", "method": "Quenched from the melt with the learned potential PET-MAD, which also gave the vibrations, and relaxed with its cell in r²SCAN (our DFT code). The gap with vibrations is from one snapshot, so its difference from the gap at rest is noisy. A gap is at Γ. It passes over one filled level for every 20 anions, and up to as many empty ones that are spread over fewer than ten atoms. Our DFT code is version 0.2.0, and VASP is version 6.6.1, in our patched build r10. PET-MAD gives forces in two ways, as the gradient of its energy and by a quicker direct prediction, which needn't agree with it. This cell was quenched with the gradient, and the glasses in the method's own check against measurements with the direct forces. The optical permittivity is from r²SCAN in VASP.", "check_against_measurements": {"summary": "This method failed its check, against internal photoemission from one group on 12 channels and photoemission from seven groups on silicon. Between channels, a change in the insulator's conduction edge over the channel's valence edge was 0.68 eV off (root mean square), where 0.5 was allowed and predicting no change gives 0.70. A change of insulator was 0.69 eV off for electrons, against 0.64, and 0.87 for holes, against 0.92. Without silica, both were about twice as far off as predicting no change. Against internal photoemission, the conduction edges of insulators other than silica lay 0.5 eV too low on silicon, on average, and 0.5 eV too high on germanium. Barriers for holes were 0.7 eV too high on average, and Al₂O₃'s and HfO₂'s on silicon 0.9 to 2.3 eV too high. Nine of the alloy channels weren't compared, SiGe among them. The channel's gap, which the barrier for electrons subtracts, is unchecked, as are the density, the permittivity and the bonds.", "properties": {}}, "caveats": ["By our own rule, a cell is partly crystallised if its cations' strongest Bragg peak is over half a perfect crystal's. Glassy ones have 0.15 to 0.4 of it, and some lie between.", "The hybrid's gaps of these glasses can miss those of real films by about 2 eV either way. Silica's is 9.9 eV against a measured 8.9 (Afanas'ev and Stesmans, 2000)."], "quench_ps": 14.1, "partly_crystallised": false, "density_g_cm3": 4.747, "optical_permittivity_zz": 4.172, "gap_ev": {"r2scan": 4.19, "hse06": 5.304, "dielectric_dependent_pbe0": 5.976, "dielectric_dependent_pbe0_with_vibrations": 5.551}, "cations": {"Sc": {"anions_around": 6.031, "median_bond_angstrom": 2.118}, "Ta": {"anions_around": 5.625, "median_bond_angstrom": 1.968}}, "largest_force_left_ev_angstrom": 0.049, "structure_from_learned_potential": {"lattice_angstrom": [[11.182, 0.0, 0.0], [0.0, 11.182, 0.0], [0.0, 0.0, 11.182]], "sites_fractional": [["O", 0.0195, 0.3885, 0.6972], ["O", 0.8749, 0.8323, 0.6727], ["O", 0.9394, 0.2869, 0.4719], ["O", 0.4044, 0.9813, 0.6814], ["O", 0.7152, 0.8182, 0.1048], ["O", 0.4919, 0.1897, 0.2986], ["Ta", 0.6742, 0.3972, 0.1318], ["Ta", 0.3327, 0.6413, 0.645], ["Sc", 0.2593, 0.8762, 0.4676], ["O", 0.5292, 0.4248, 0.2166], ["Sc", 0.8051, 0.6034, 0.9779], ["O", 0.9752, 0.9683, 0.1557], ["O", 0.5998, 0.1228, 0.7913], ["Sc", 0.0867, 0.5248, 0.8231], ["Sc", 0.8496, 0.3715, 0.7753], ["O", 0.6263, 0.8828, 0.7596], ["Sc", 0.1202, 0.0956, 0.1847], ["Ta", 0.247, 0.6027, 0.3708], ["O", 0.1142, 0.6947, 0.8883], ["O", 0.1935, 0.0342, 0.5381], ["Sc", 0.5656, 0.0363, 0.3656], ["Sc", 0.9474, 0.584, 0.2313], ["Sc", 0.8354, 0.0995, 0.178], ["O", 0.9216, 0.4909, 0.8987], ["O", 0.3656, 0.5476, 0.9916], ["O", 0.4573, 0.5194, 0.7078], ["Sc", 0.8805, 0.8754, 0.0204], ["O", 0.9949, 0.9325, 0.8853], ["O", 0.2092, 0.8139, 0.0917], ["O", 0.9409, 0.71, 0.0978], ["Sc", 0.3266, 0.3726, 0.6255], ["O", 0.5034, 0.9622, 0.2061], ["O", 0.3395, 0.7507, 0.3405], ["O", 0.1544, 0.4675, 0.4315], ["Ta", 0.8006, 0.3967, 0.4547], ["O", 0.8064, 0.0443, 0.9972], ["Sc", 0.9798, 0.349, 0.0449], ["O", 0.8392, 0.469, 0.1152], ["O", 0.3215, 0.5353, 0.2317], ["Sc", 0.2479, 0.4408, 0.0948], ["O", 0.3323, 0.2913, 0.0521], ["O", 0.2024, 0.6947, 0.5256], ["O", 0.9281, 0.5011, 0.3917], ["Sc", 0.4865, 0.5959, 0.1499], ["Sc", 0.2223, 0.2355, 0.9104], ["Sc", 0.6922, 0.1774, 0.6446], ["Sc", 0.5435, 0.8988, 0.5884], ["O", 0.5377, 0.0705, 0.0005], ["O", 0.3461, 0.3231, 0.799], ["O", 0.1728, 0.9242, 0.3081], ["Sc", 0.0321, 0.5221, 0.5633], ["O", 0.8671, 0.1838, 0.7092], ["Sc", 0.6404, 0.5091, 0.6608], ["Sc", 0.3092, 0.7364, 0.9645], ["O", 0.8558, 0.2665, 0.9296], ["O", 0.6235, 0.0476, 0.5412], ["O", 0.1886, 0.2102, 0.3124], ["O", 0.4266, 0.2825, 0.5097], ["O", 0.6097, 0.8421, 0.4198], ["O", 0.202, 0.2618, 0.5688], ["O", 0.8248, 0.4748, 0.6067], ["O", 0.0761, 0.4393, 0.1799], ["Sc", 0.0359, 0.2269, 0.6222], ["Sc", 0.9557, 0.1126, 0.8807], ["O", 0.0013, 0.6377, 0.6952], ["O", 0.7387, 0.9875, 0.2848], ["O", 0.965, 0.2198, 0.2129], ["O", 0.6369, 0.5524, 0.0488], ["O", 0.2116, 0.5164, 0.6758], ["Ta", 0.7132, 0.811, 0.2822], ["O", 0.1019, 0.6642, 0.294], ["Sc", 0.4317, 0.1531, 0.1322], ["Ta", 0.4689, 0.0184, 0.835], ["O", 0.3845, 0.5471, 0.4801], ["O", 0.6893, 0.2682, 0.4889], ["Ta", 0.02, 0.7919, 0.7798], ["O", 0.326, 0.7184, 0.7859], ["O", 0.6514, 0.6988, 0.6011], ["O", 0.1046, 0.1472, 0.7745], ["O", 0.289, 0.055, 0.1378], ["Sc", 0.0721, 0.816, 0.2002], ["O", 0.6716, 0.3484, 0.7388], ["O", 0.7319, 0.3853, 0.2988], ["Sc", 0.3002, 0.1576, 0.447], ["O", 0.6031, 0.6708, 0.2745], ["Sc", 0.5435, 0.3425, 0.3899], ["O", 0.3971, 0.9908, 0.4273], ["O", 0.4223, 0.7653, 0.5617], ["O", 0.8435, 0.7586, 0.8844], ["O", 0.445, 0.8717, 0.9133], ["O", 0.3196, 0.0853, 0.8671], ["Sc", 0.459, 0.4254, 0.8844], ["Sc", 0.5561, 0.8898, 0.0578], ["Sc", 0.0598, 0.3325, 0.3323], ["Sc", 0.538, 0.662, 0.4452], ["O", 0.142, 0.8658, 0.6987], ["Sc", 0.6832, 0.1835, 0.9485], ["O", 0.7066, 0.6018, 0.808], ["O", 0.6266, 0.4948, 0.4764], ["O", 0.8524, 0.7373, 0.3177], ["O", 0.5843, 0.3353, 0.9836], ["O", 0.0747, 0.1771, 0.0112], ["Ta", 0.7377, 0.7603, 0.7355], ["Sc", 0.2213, 0.0225, 0.71], ["O", 0.7109, 0.225, 0.1297], ["Sc", 0.3324, 0.887, 0.2114], ["O", 0.4359, 0.7597, 0.1025], ["O", 0.1392, 0.4018, 0.9498]]}, "structure_after_r2scan": {"lattice_angstrom": [[10.801, -0.031, -0.266], [-0.031, 11.124, 0.004], [-0.266, 0.004, 11.578]], "sites_fractional": [["O", 0.0216, 0.3916, 0.6991], ["O", 0.8536, 0.7963, 0.7259], ["O", 0.9456, 0.3036, 0.4657], ["O", 0.4013, 0.0148, 0.6702], ["O", 0.728, 0.8656, 0.1395], ["O", 0.4755, 0.1946, 0.3119], ["Ta", 0.6841, 0.3965, 0.132], ["Ta", 0.338, 0.633, 0.6373], ["Sc", 0.2542, 0.8627, 0.4558], ["O", 0.5498, 0.4212, 0.2258], ["Sc", 0.7979, 0.5997, 0.975], ["O", 0.9751, 0.9571, 0.152], ["O", 0.6014, 0.1337, 0.7921], ["Sc", 0.0873, 0.5185, 0.8199], ["Sc", 0.8439, 0.3754, 0.7694], ["O", 0.5972, 0.9004, 0.7485], ["Sc", 0.1247, 0.0768, 0.1896], ["Ta", 0.2508, 0.5833, 0.3625], ["O", 0.1257, 0.6914, 0.8914], ["O", 0.1892, 0.0106, 0.5208], ["Sc", 0.5762, 0.0482, 0.3684], ["Sc", 0.9324, 0.5669, 0.2354], ["Sc", 0.8298, 0.0825, 0.1792], ["O", 0.9118, 0.5188, 0.867], ["O", 0.3754, 0.5483, 0.9987], ["O", 0.4566, 0.508, 0.6925], ["Sc", 0.8663, 0.8703, 0.0199], ["O", 0.9804, 0.912, 0.8904], ["O", 0.2152, 0.7963, 0.0911], ["O", 0.9232, 0.6984, 0.0867], ["Sc", 0.3314, 0.3537, 0.6502], ["O", 0.516, 0.9729, 0.2045], ["O", 0.3571, 0.7353, 0.3366], ["O", 0.1702, 0.4454, 0.425], ["Ta", 0.8037, 0.4204, 0.4489], ["O", 0.8037, 0.0467, 0.9973], ["Sc", 0.9858, 0.3243, 0.0536], ["O", 0.8496, 0.4548, 0.0825], ["O", 0.3339, 0.5176, 0.2346], ["Sc", 0.252, 0.4382, 0.0914], ["O", 0.3252, 0.2801, 0.0672], ["O", 0.193, 0.6742, 0.5095], ["O", 0.9383, 0.5353, 0.4131], ["Sc", 0.4935, 0.5983, 0.158], ["Sc", 0.2275, 0.2316, 0.9168], ["Sc", 0.6659, 0.2021, 0.6333], ["Sc", 0.527, 0.915, 0.5778], ["O", 0.5336, 0.0749, 0.9939], ["O", 0.3551, 0.3381, 0.823], ["O", 0.1773, 0.9088, 0.2935], ["Sc", 0.0542, 0.5335, 0.5576], ["O", 0.8465, 0.2054, 0.6837], ["Sc", 0.6388, 0.5175, 0.6425], ["Sc", 0.3179, 0.7345, 0.9597], ["O", 0.8616, 0.2627, 0.917], ["O", 0.6187, 0.0615, 0.5391], ["O", 0.1893, 0.1875, 0.3255], ["O", 0.4363, 0.2794, 0.5299], ["O", 0.6192, 0.8499, 0.4302], ["O", 0.2113, 0.2217, 0.6009], ["O", 0.8211, 0.4779, 0.6056], ["O", 0.0792, 0.4224, 0.1844], ["Sc", 0.0176, 0.2348, 0.6244], ["Sc", 0.958, 0.1008, 0.8896], ["O", 0.0267, 0.6453, 0.6874], ["O", 0.756, 0.0032, 0.3179], ["O", 0.9671, 0.2046, 0.2052], ["O", 0.6399, 0.5586, 0.0634], ["O", 0.218, 0.5032, 0.6634], ["Ta", 0.7288, 0.8248, 0.2988], ["O", 0.1073, 0.6447, 0.2771], ["Sc", 0.4366, 0.1461, 0.1411], ["Ta", 0.4707, 0.0203, 0.8276], ["O", 0.397, 0.5489, 0.4764], ["O", 0.6873, 0.2852, 0.4621], ["Ta", 0.0353, 0.7876, 0.7819], ["O", 0.3389, 0.6919, 0.7834], ["O", 0.6225, 0.7025, 0.6141], ["O", 0.0837, 0.144, 0.7749], ["O", 0.2922, 0.042, 0.1364], ["Sc", 0.0711, 0.7984, 0.1892], ["O", 0.657, 0.3619, 0.7306], ["O", 0.7882, 0.4344, 0.2794], ["Sc", 0.3083, 0.1411, 0.4576], ["O", 0.6143, 0.687, 0.2784], ["Sc", 0.522, 0.3546, 0.3981], ["O", 0.404, 0.9816, 0.4257], ["O", 0.3996, 0.777, 0.5604], ["O", 0.725, 0.7818, 0.9309], ["O", 0.4405, 0.8744, 0.9098], ["O", 0.3139, 0.0872, 0.8543], ["Sc", 0.4861, 0.4554, 0.8758], ["Sc", 0.565, 0.8957, 0.0532], ["Sc", 0.0645, 0.3143, 0.3296], ["Sc", 0.531, 0.6811, 0.4351], ["O", 0.1472, 0.8776, 0.7095], ["Sc", 0.6824, 0.1868, 0.9478], ["O", 0.6693, 0.5934, 0.8139], ["O", 0.6348, 0.5094, 0.4585], ["O", 0.8764, 0.7475, 0.312], ["O", 0.5999, 0.3494, 0.9775], ["O", 0.0804, 0.1616, 0.0125], ["Ta", 0.6947, 0.7594, 0.763], ["Sc", 0.2156, 0.0471, 0.6906], ["O", 0.7061, 0.2228, 0.1361], ["Sc", 0.3432, 0.8765, 0.2086], ["O", 0.4504, 0.7631, 0.0997], ["O", 0.1308, 0.3961, 0.9529]]}, "run_times": ["r²SCAN and HSE06 on the channel's crystal in our DFT code (8 atoms): 52 s on 16 vCPUs (AMD EPYC).", "melt and quench of the insulator on the channel with PET-MAD, 10 runs (262 atoms): 671 to 1,793 s each on 16 vCPUs (AMD EPYC, Intel Xeon).", "r²SCAN relaxation of the stack in our DFT code, 10 runs (262 atoms): 370 to 686 s each on 16 vCPUs (AMD EPYC, Intel Xeon).", "melt, quench and vibrations of the glass with PET-MAD, on its energy's gradient, 6 runs (108 atoms): 2,922 to 3,204 s each on 4 vCPUs (Intel Xeon).", "r²SCAN relaxation of the glass in our DFT code, 6 runs (108 atoms): 87 to 781 s each on 16 vCPUs (AMD EPYC, Intel Xeon).", "levels of the glass in our DFT code, once with HSE06 and twice with dielectric-dependent PBE0, 6 runs (108 atoms): 212 to 793 s each on 16 vCPUs (AMD EPYC, Intel Xeon)."]}